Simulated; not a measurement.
{"formula": "LaTh3As4", "space_group": "Cmmm", "property": "orbital make-up of the electronic states", "method": {"name": "r²SCAN+rVV10, with Löwdin's projections of the states", "program": "our DFT code", "known_error": "In our tests on 61 crystals, our DFT code and VASP agreed within 0.05 eV on a centre and 1 point on a share nine times in ten, but another choice of orbitals often changes a share by 10 to 60% of itself, and typically moves a centre by 0.1 eV, or by 0.3 for an early metal's d and 0.7 for a metal's p."}, "notes": ["Our DFT code projects the states on free atoms' orbitals, made orthogonal by Löwdin's method, and our own script averages over energy, so counts and shares are approximate.", "A shell's centre is the mean energy of the middle 80% of its filled states, over all its element's atoms, and its marks are the means around their 10% and 90% points. Its count includes its share of the bonds, so a formally empty shell has one too.", "Energies are from the Fermi level, and states are counted down to −12 eV, or −17 for La 5d, Th 6d, As 4s and As 4p. A shell may have gaps between its marks, so its centre is a mean and needn't be a level. Weight in a distant band can pull a mark far out, and the centre too.", "Densities of states are of both spins, and are converged to about 5%, except beside narrow peaks and in dips. Those at the Fermi level are averaged over about 0.1 eV, so beside a steep edge they take in its tail.", "The rest of the states lies in shells that aren't named, such as most elements' outer s, or in no orbital, as between the atoms. Most metals' empty p shells aren't projected on, so their neighbours' counts and shares take in part of that weight.", "The d shells of La and Th are wide enough to take in part of the neighbours' states, so their weight in the filled states and at the Fermi level can be too high.", "The f shell of La is empty in the free atom, so its count is mixed in from other states, and its weight in the filled states and at the Fermi level depends much on the projection.", "The f shell of Th is empty in the free atom, so its count is mixed in from other states, and its weight in the filled states and at the Fermi level depends much on the projection.", "These states are calculated without spin–orbit coupling, which would split Th 5f and Th 6d."], "values": {"filled_shells": {"La 5d": {"electrons_per_atom": 2.1, "centre_eV": null, "lower_mark_eV": null, "upper_mark_eV": -0.5}, "La 4f": {"electrons_per_atom": 0.2, "centre_eV": -2.06, "lower_mark_eV": -5.5, "upper_mark_eV": -0.2}, "Th 6d": {"electrons_per_atom": 2.6, "centre_eV": null, "lower_mark_eV": null, "upper_mark_eV": -0.6}, "Th 5f": {"electrons_per_atom": 0.5, "centre_eV": -2.03, "lower_mark_eV": -5.3, "upper_mark_eV": -0.2}, "As 4s": {"electrons_per_atom": 1.4, "centre_eV": -10.92, "lower_mark_eV": -11.4, "upper_mark_eV": -10.2}, "As 4p": {"electrons_per_atom": 3.7, "centre_eV": -3.06, "lower_mark_eV": -4.3, "upper_mark_eV": -2.2}}, "states_at_the_fermi_level_per_eV_per_atom": 0.51, "mean_states_per_eV_per_atom_in_ranges_from_the_fermi_level": {"−1.5 to 0 eV": 0.25, "−0.3 to 0 eV": 0.41, "0 to 0.3 eV": 0.61, "0 to 1.5 eV": 0.97}, "shares_at_the_fermi_level_percent": {"Th 6d": 46, "Th 5f": 25, "La 5d": 13, "As 4p": 8, "La 4f": 3, "the rest": 4}, "states_at_the_fermi_level_per_eV_per_atom_of_its_element": {"La 5d": 0.55, "La 4f": 0.11, "Th 6d": 0.63, "Th 5f": 0.34, "As 4s": 0.003, "As 4p": 0.084}}, "structure": {"cell": {"a": 8.529, "b": 12.067, "c": 4.263}, "sites": [["La", "2a", 0, 0, 0], ["Th", "2b", 0.5, 0, 0], ["Th", "4f", 0.25, 0.25, 0.5], ["As", "4h", 0.2552, 0, 0.5], ["As", "4i", 0, 0.2523, 0]], "relaxed_in": "r²SCAN+rVV10", "starting_structure": "a calculated one from the Alexandria database"}, "ground_state": {"method": "r²SCAN+rVV10", "program": "our DFT code", "energy_above_hull_meV_per_atom": 3, "magnetic_order": "none"}, "notes_on_the_results": {"notes": ["Part of La 5d lies far down, among the s bands, which pull its lower mark down to −8.6 eV, and can pull its centre too, which comes out at −2.95 eV, so neither is given as a value.", "Part of Th 6d lies far down, among the s bands, which pull its lower mark down to −8.8 eV, and can pull its centre too, which comes out at −3.17 eV, so neither is given as a value.", "Within 1.5 eV of the Fermi level the density of states, per eV and atom and averaged over about 0.1 eV, is highest (2.62) at the upper end of that range. Within 1.5 eV of the Fermi level it is lowest (0.037) at the lower end of that range."]}, "run_times": {"this_property": ["Our DFT code, r²SCAN+rVV10 single point with density of states (8 atoms, 200 k-points, 1,600-point k-mesh for the density of states): 31 s on 16 vCPUs (Intel Xeon)."]}}